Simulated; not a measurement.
{"formula": "Mg2InSbO6", "space_group": "R3", "property": "Seebeck coefficient against doping and temperature", "of": {"carriers": "holes"}, "method": {"name": "Boltzmann equation at a constant relaxation time, on r²SCAN's bands with spin–orbit coupling", "program": "The DFT code and BoltzTraP2 26.3.1", "known_error": "In our only tests with gaps over 1 eV in r²SCAN, on three oxides and TiCoSb, whose gaps reach 2.2 eV, it fell short of all 14 measured coefficients, typically by a third."}, "notes": ["BoltzTraP2 interpolated the bands from 171 k-points that symmetry leaves distinct, and misses further points near the edges by about 1 meV.", "Each mass is that of one parabolic band with as many holes and the same conductivity or Seebeck coefficient.", "The values without an axis are for grains of all orientations side by side.", "While one sign of carrier conducts, the coefficient depends on how the relaxation time changes with energy, and not on its length. The second set of values has scattering in proportion to the density of states, which in doped crystals missed measurements by more, nearly always falling short, and sometimes had the wrong sign.", "Doping only moves the Fermi level in the static crystal's bands, which is crude at 10²¹ per cm³. Phonon drag and polarons are left out, and whether the crystal can be so doped or so heated isn't calculated.", "The remaining notes are on the crystal's structure and ground state.", "The gap in r²SCAN is typically 20 to 30% too narrow, by our tests."], "caution": "Some of these results are doubtful; see the notes after them.", "values": {"net_doping_per_cm3": [1e+18, 1e+19, 1e+20, 1e+21], "seebeck_coefficient_microvolt_per_K": {"300 K": [797, 598, 400, 204], "600 K": [847, 649, 450, 252], "900 K": [879, 681, 483, 284]}, "seebeck_coefficient_with_scattering_by_density_of_states_microvolt_per_K": {"300 K": [747, 549, 352, 164], "600 K": [822, 624, 426, 229], "900 K": [863, 664, 466, 269]}, "seebeck_coefficient_by_axis_microvolt_per_K": {"a": {"300 K": [804, 606, 407, 210], "600 K": [850, 651, 453, 253], "900 K": [882, 683, 485, 286]}, "c": {"300 K": [788, 590, 392, 197], "600 K": [845, 646, 448, 249], "900 K": [876, 678, 479, 281]}}, "conductivity_over_relaxation_time_1e18_per_ohm_m_s": {"300 K": [0.007, 0.07, 0.7, 6.6], "600 K": [0.0047, 0.047, 0.47, 4.4], "900 K": [0.0034, 0.034, 0.34, 3.3]}, "conductivity_over_relaxation_time_by_axis_1e18_per_ohm_m_s": {"a": {"300 K": [0.0057, 0.057, 0.57, 5.5], "600 K": [0.0039, 0.039, 0.39, 3.8], "900 K": [0.0029, 0.029, 0.29, 2.8]}, "c": {"300 K": [0.0096, 0.096, 0.95, 8.8], "600 K": [0.0061, 0.061, 0.61, 5.8], "900 K": [0.0044, 0.044, 0.44, 4.2]}}, "fermi_level_below_the_valence_band_top_eV": {"300 K": [-0.18, -0.12, -0.06, 0.01], "600 K": [-0.42, -0.3, -0.18, -0.05], "900 K": [-0.67, -0.49, -0.31, -0.13]}, "conductivity_mass_in_electron_masses": {"300 K": [4.0, 4.0, 4.0, 4.2], "600 K": [6.0, 6.0, 6.1, 6.3], "900 K": [8.3, 8.3, 8.3, 8.6]}, "seebeck_mass_in_electron_masses": {"300 K": [10, 10, 10, 10], "600 K": [7.7, 7.7, 7.7, 7.4], "900 K": [6.6, 6.6, 6.6, 6.4]}, "highest_power_factor_over_relaxation_time_1e10_W_per_m_K2_s": {"300 K": 28, "600 K": 28, "900 K": 26}, "doping_at_that_power_factor_per_cm3": {"300 K": 1e+21, "600 K": 1e+21, "900 K": 1e+21}, "seebeck_coefficient_at_that_power_factor_microvolt_per_K": {"300 K": 204, "600 K": 252, "900 K": 284}, "gap_of_these_bands_eV": 3.08}, "structure": {"cell": {"a": 5.248, "c": 14.098}, "sites": [["Mg", "3a", 0, 0, 0], ["Mg", "3a", 0, 0, 0.4945], ["In", "3a", 0, 0, 0.2109], ["Sb", "3a", 0, 0, 0.7011], ["O", "9b", 0.0105, 0.7154, 0.6064], ["O", "9b", 0.0281, 0.345, 0.7673]], "relaxed_in": "r²SCAN", "starting_structure": "a calculated one, made by putting other elements into a structure from the Materials Project or the Crystallography Open Database and relaxing it with the learned potential PET-OMat"}, "ground_state": {"method": "r²SCAN", "program": "dft", "energy_above_hull_meV_per_atom": 0, "magnetic_order": "none"}, "notes_on_the_results": {"notes": ["The bands have a gap of 3.08 eV, against a gap of 3.08 eV without spin–orbit coupling.", "Within 0.3 eV of their top, the valence bands have maxima at a point near k = (0, 0, 0.54) (2 valleys, in one spin–orbit branch), at a point near k = (0.13, 0.01, 0.48) (2 valleys, in one spin–orbit branch, 0.01 eV lower), at the zone-boundary point k = (0, 0.5, 1) (3 valleys, 0.04 eV lower), at a point near k = (0.15, 0.4, 0.54) (6 valleys, 0.22 eV lower) and further off at other points. Here k is in the reciprocal axes of the conventional cell. Valleys with a barrier of under 15 meV between them count as one. Where the coupling parts the spins, a valley that is named for a point may lie beside it.", "The highest power factor is sought among the dopings of 10¹⁷ to 10²¹ per cm³ that give the coefficient the carriers' own sign, and leave the Fermi level within 0.5 eV of the gap. At 300, 600 and 900 K it is still rising at one of those limits."]}, "run_times": {"this_property": ["r²SCAN+SOC single point with band energies, 3 runs (10 atoms, 98 k-points): from 11 s (bands at 28 k-points) to 34 s (bands at 115 k-points) on 16 vCPUs (Intel Xeon), summing to 63 s.", "BoltzTraP2, band interpolation and Boltzmann transport (10 atoms, 20 bands, 171 irreducible k-points): 13 s on 4 vCPUs (AMD EPYC).", "BoltzTraP2, band interpolation and search for valleys (10 atoms, 20 bands, 171 irreducible k-points): 5 s on 4 vCPUs (AMD EPYC).", "Together these used 18 vCPU-minutes."]}}